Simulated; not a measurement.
{"reaction": "Ca(OiPr)2 → Ca(OiPr) + OiPr", "what": "Loss of OiPr from diisopropoxocalcium as a radical, in the gas", "ligands": {"OiPr": "isopropoxo"}, "about": "Each species is calculated as one uncharged molecule in vacuum, in its lowest form found, whatever its form in a real solid, liquid or vapour. Molecules are chosen to fill series, and some have never been made.", "series": ["Loss of OiPr from M(OiPr)2 as a radical, in the gas", "Loss of X from CaX2 as a radical, in the gas"], "method": {"program": "The DFT code, in Gaussian basis sets, with all electrons and scalar relativity (X2C).", "structures": "Shapes, conformers and spins were searched with the learned potential OrbMol-v2. The lowest few of each spin were then relaxed in PBE0-D3(BJ), which also gave the harmonic vibrations. That used x2c-TZVPPall on C and H, and the energies' basis on other atoms.", "energies": "Single points on those structures, each with a search for lower electronic states, in x2c-TZVPPall (quadruple zeta from K on) with added diffuse functions, and with no counterpoise correction. Open shells are unrestricted, and so is a singlet where that lowers it. Each species has the spin that is lowest in ωB97M-V, which is the main method. ωB97M(2) is a double hybrid.", "CCSD(T)": "On restricted Hartree–Fock orbitals, in x2c-TZVPPall, plus MP2's change on going to x2c-QZVPPall with added diffuse functions. Hf to Hg instead have cc-pwCVTZ-PP and cc-pwCVQZ-PP, with core potentials. The valence is correlated, with any shells just under it, and the rest is frozen. It isn't extrapolated to a complete basis.", "thermal_terms": "An ideal gas at 1 bar, of rigid rotors with PBE0-D3(BJ)'s unscaled harmonic vibrations. The entropy of modes under about 100 cm⁻¹ is damped by Grimme's formula. Only one conformer counts, so entropies and free energies of floppy molecules are rough. All the methods share these terms, and the spin–orbit shift.", "charges_and_bond_orders": "Intrinsic charges and spin populations come from the DFT code's own form of intrinsic atomic orbitals, and bond orders are Wiberg–Mayer indices in similar orbitals.", "spin_orbit_coupling": "Only degenerate radicals' first-order lowering is counted, from their PBE0 orbitals, or for a free atom from the DFT code's built-in PBE atom."}, "check_against_measurements": "This reaction counts as unchecked, as the check had too few cases like it. On 36 measured main-group bond enthalpies (nearly all to H, halogens or alkyls, and none of them to Ga or In), ωB97M-V is off by a mean of 10 kJ/mol (3.1%), and passes the marks that were set beforehand.", "check_of_the_search": "Of 139 random reactions that were searched again, with 2.5 times the effort and other random starts, 0 of 263 species and 2 of 32 saddles came out over 4 kJ/mol lower. The largest fall in a barrier was 41 kJ/mol (13%). The reaction enthalpies moved by a mean of 0.1 kJ/mol (0.04%). That leaves out 1 whose repeat hadn't ended.", "products_less_reactants": {"enthalpy_at_298_K_kJ_per_mol": {"ωB97M-V": 408.6, "PBE0-D3(BJ)": 381.0, "r²SCAN-D4": 386.6, "ωB97M(2)": 398.0, "CCSD(T)": 413.9}, "agreement": "The 5 values agree on its sign. They span 33 kJ/mol, or 8% of ωB97M-V's.", "its_parts_kJ_per_mol": {"ωB97M-V electronic energy": 416.1, "spin–orbit shift": 0.0, "PBE0-D3(BJ) zero-point energy": -6.2, "heating to 298 K": -1.3}, "PBE0-D3(BJ)_entropy_at_298_K_J_per_mol_K": 156, "ωB97M-V_Gibbs_energy_at_1_bar_kJ_per_mol": {"298 K": 362, "500 K": 327, "700 K": 293}, "D3(BJ)_dispersion's_part_of_PBE0's_value_kJ_per_mol": 2.2}, "the_broken_bond_in_PBE0-D3(BJ)": {"ligand": "OiPr", "distances_Å": {"Ca–O": 2.025}, "bond_order": 0.35, "relaxed_force_constant_N_per_m": 234, "ligand's_intrinsic_charge_e": -0.95, "ligand's_Bader_charge_e": -0.82, "electronic_energy_to_part_the_unrelaxed_fragments_kJ_per_mol": 396, "their_relaxation_afterwards_kJ_per_mol": {"the rest": -3, "the ligand": -6}}, "ceilings_on_the_rate": {"method": "A rough ceiling, as no path was searched: the equilibrium constant, times the rate at which the two products would rejoin if every collision of hard spheres 5 Å across did so, and at most kT/h. A barrier to rejoining, a change of spin or the need to line up makes the real rate lower, perhaps by powers of ten. It's the forward rate alone, in the high-pressure limit, so a small molecule at a reactor's pressure can be far slower, and a surface far faster. The rates aren't checked against measurements, and an error of 10 kJ/mol changes one 8-fold at 300 °C. The methods share their entropies, whose error can be tenfold too, and isn't in the spread.", "200 °C": {"log10_of_the_rate_per_s": {"ωB97M-V": -26.9, "PBE0-D3(BJ)": -23.8, "r²SCAN-D4": -24.4, "ωB97M(2)": -25.7, "CCSD(T)": -27.4}, "spread_across_methods_in_powers_of_ten": 3.6, "in_ωB97M-V": {"set_by": "the products' parting", "ΔH_kJ_per_mol": 407, "log10_of_the_prefactor_of_exp(−ΔH/RT)_per_s": 18.0}}, "300 °C": {"log10_of_the_rate_per_s": {"ωB97M-V": -18.9, "PBE0-D3(BJ)": -16.4, "r²SCAN-D4": -16.9, "ωB97M(2)": -18.0, "CCSD(T)": -19.4}, "spread_across_methods_in_powers_of_ten": 3.0, "in_ωB97M-V": {"set_by": "the products' parting", "ΔH_kJ_per_mol": 405, "log10_of_the_prefactor_of_exp(−ΔH/RT)_per_s": 18.0}}, "400 °C": {"log10_of_the_rate_per_s": {"ωB97M-V": -13.4, "PBE0-D3(BJ)": -11.2, "r²SCAN-D4": -11.6, "ωB97M(2)": -12.5, "CCSD(T)": -13.8}, "spread_across_methods_in_powers_of_ten": 2.6, "in_ωB97M-V": {"set_by": "the products' parting", "ΔH_kJ_per_mol": 404, "log10_of_the_prefactor_of_exp(−ΔH/RT)_per_s": 18.0}}}, "species": [{"species": "Ca(OiPr)2", "name": "diisopropoxocalcium", "formula": "C6H14CaO2", "spin": "singlet", "starts_relaxed": {"by the learned potential": 32, "by DFT, until clearly higher": 3}, "in_PBE0-D3(BJ)": {"bonds_to_the_centre": [{"ligand": "OiPr", "count": 2, "distances_Å": {"Ca–O": 2.025}, "bond_order": 0.35, "relaxed_force_constant_N_per_m": 234, "ligand's_intrinsic_charge_e": -0.95}], "angles_degrees": {"O–Ca–O": [169]}, "centre's_charge_e": {"intrinsic": 1.9, "Bader": 1.63}, "dipole_moment_D": 0.7, "highest_filled_level_eV": -6.55, "orbital_gap_eV": 5.25, "zero_point_energy_kJ_per_mol": 509.3, "entropy_at_298_K_J_per_mol_K": 489, "strongest_harmonic_infrared_bands_[cm⁻¹,km/mol]": [[559, 199], [1034, 249], [1215, 696], [2925, 170], [3110, 167]], "atoms_Å": "Ca 0.000 0.000 0.000; C -3.066 2.829 -0.003; C -2.681 1.810 -1.067; C -3.860 0.910 -1.407; O -1.594 1.061 -0.657; H -2.217 3.476 0.227; H -3.900 3.457 -0.326; H -3.361 2.313 0.916; H -2.420 2.372 -1.982; H -4.717 1.483 -1.771; H -3.577 0.190 -2.178; H -4.172 0.354 -0.518; C 3.755 -1.841 -0.136; C 3.000 -1.236 1.039; C 2.817 -2.260 2.151; O 1.779 -0.734 0.630; H 3.888 -1.097 -0.924; H 3.188 -2.680 -0.550; H 4.741 -2.207 0.162; H 3.620 -0.417 1.444; H 3.776 -2.638 2.515; H 2.282 -1.814 2.992; H 2.231 -3.107 1.784"}}, {"species": "Ca(OiPr)", "name": "isopropoxocalcium", "formula": "C3H7CaO", "spin": "doublet", "⟨S²⟩_in_ωB97M-V": 0.75, "starts_relaxed": {"by the learned potential": 24, "by DFT, until clearly higher": 1}, "in_PBE0-D3(BJ)": {"bonds_to_the_centre": [{"ligand": "OiPr", "count": 1, "distances_Å": {"Ca–O": 1.96}, "bond_order": 0.4, "relaxed_force_constant_N_per_m": 282, "ligand's_intrinsic_charge_e": -0.97}], "centre's_charge_e": {"intrinsic": 0.97, "Bader": 0.79}, "centre's_intrinsic_spin_population": 0.97, "dipole_moment_D": 1.08, "highest_filled_level_eV": -3.92, "orbital_gap_eV": 2.28, "zero_point_energy_kJ_per_mol": 255.2, "entropy_at_298_K_J_per_mol_K": 345, "strongest_harmonic_infrared_bands_[cm⁻¹,km/mol]": [[1041, 84], [1221, 339], [2950, 64], [3115, 74], [3122, 65]], "atoms_Å": "Ca 0.000 0.000 0.000; C 2.984 2.836 0.210; C 1.494 2.955 0.489; C 0.851 4.014 -0.394; O 0.867 1.730 0.313; H 3.501 3.783 0.384; H 3.145 2.542 -0.831; H 3.431 2.076 0.853; H 1.373 3.273 1.538; H 0.970 3.743 -1.446; H 1.305 4.995 -0.237; H -0.216 4.090 -0.179"}}, {"species": "OiPr", "name": "isopropoxyl radical", "formula": "C3H7O", "smiles": "CC(C)[O]", "spin": "doublet", "⟨S²⟩_in_ωB97M-V": 0.754}], "run_times": ["search over shapes, conformers and spins, with the learned potential OrbMol-v2, 3 runs (11 to 23 atoms): 14 to 75 s each on 4 vCPUs (AMD EPYC).", "PBE0-D3(BJ) relaxations and vibrations, in the DFT code (23 atoms): 292 s on 8 vCPUs (AMD EPYC).", "single points in four functionals, with PBE0's charges and bond orders, in the DFT code (23 atoms): 167 s on 8 vCPUs (AMD EPYC).", "PBE0-D3(BJ) relaxations and vibrations, in the DFT code, 2 runs (11 to 12 atoms): 35 to 202 s each on 4 vCPUs (AMD EPYC).", "single points in four functionals, with PBE0's charges and bond orders, in the DFT code, 2 runs (11 to 12 atoms): 49 to 216 s each on 4 vCPUs (AMD EPYC).", "CCSD(T) in a triple-zeta basis, and MP2 in a quadruple-zeta one, in the DFT code (23 atoms): 528 s on 32 vCPUs (AMD EPYC).", "CCSD(T) in a triple-zeta basis, and MP2 in a quadruple-zeta one, in the DFT code (12 atoms): 184 s on 16 vCPUs (AMD EPYC).", "CCSD(T) in a triple-zeta basis, and MP2 in a quadruple-zeta one, in the DFT code (11 atoms): 95 s on 8 vCPUs (AMD EPYC).", "PBE0-D3(BJ) single points of the two unrelaxed fragments, in the DFT code (11 atoms): 18 s on 8 vCPUs (AMD EPYC)."]}